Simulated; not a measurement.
{"formula": "HgMo(SO4)2", "space_group": "R-3", "property": "effective masses", "method": {"name": "r²SCAN+U without spin–orbit coupling or phonons, as the bare bands' conductivity masses, averaged over each edge's carriers at 300 K", "program": "The DFT code and BoltzTraP2 26.3.1"}, "notes": ["A carrier's mass is the harmonic mean over directions.", "The distance to the next band is the least at one k-point, among the states within 0.1 eV of the edge.", "The masses are averaged over magnetic domains.", "Spin–orbit coupling on its heavy atoms can change the masses markedly.", "The moments are held in their order, which a real crystal may have lost at 300 K. Another order, even of nearly the same energy, can halve or double a heavy mass.", "Values are capped at 50 mₑ. A heavier mass is only rough, and the interpolation's noise can make it far too light.", "These masses can depend strongly on the U, and with the same U two codes differed by a quarter in one of our tests. Real carriers in such a crystal may hop as small polarons, which are left out.", "The remaining notes are on the crystal's structure and ground state.", "The gap in r²SCAN+U may be too narrow, but a U on Mo or W can also open a gap in a crystal that is really a metal.", "r²SCAN+U can choose the wrong magnetic order, or give one to a crystal that really has none."], "caution": "Some of these results are doubtful; see the notes after them.", "structure": {"cell": {"a": 4.857, "c": 23.957}, "sites": [["Hg", "3a", 0, 0, 0], ["Mo", "3b", 0, 0, 0.5], ["S", "6c", 0, 0, 0.2413], ["O", "6c", 0, 0, 0.3022], ["O", "18f", 0.0158, 0.2956, 0.2201]], "relaxed_in": "r²SCAN+U (U = 2.7 eV on Mo)", "starting_structure": "a calculated one from the Alexandria database"}, "values": {"electron_mass_mₑ": 3.3, "electron_masses_by_direction_mₑ": {"in the ab plane": 2.2, "along c": "over 50"}, "electron_density_of_states_mass_mₑ": 4.4, "effective_density_of_conduction_states_at_300_K_per_cm3": 2.3e+20, "distance_to_the_next_conduction_band_of_its_spin_eV": 3.36, "hole_mass_mₑ": 4.9, "hole_masses_by_direction_mₑ": {"in the ab plane": 3.4, "along c": 43}, "hole_density_of_states_mass_mₑ": 7.0, "effective_density_of_valence_states_at_300_K_per_cm3": 4.7e+20, "distance_to_the_next_valence_band_of_its_spin_eV": 0.25}, "ground_state": {"method": "r²SCAN+U", "program": "dft", "energy_above_hull_meV_per_atom": 25, "magnetic_order": "antiferromagnetic"}, "notes_on_the_results": {"notes": ["Electrons: 2.20 mₑ in the ab plane and 170 along c, with a harmonic mean of 3.27. Their density-of-states mass, with all bands and valleys, is 4.38 mₑ. At the edge's own wavevector, the next band of its spin lies 3.59 eV higher. Among the states within 0.1 eV of the edge, that vertical distance falls to about 3.36 eV.", "The gap of these bands, 0.53 eV, is well under HSE06's, 1.23, but HSE06 can overstate the gaps of such compounds, so either may be the nearer.", "The real crystal may be a metal, without these band edges.", "The magnetic cell is twice as large as the crystal's primitive cell. That folds the bands, so the next band can be the same one, brought from another wavevector.", "The remaining notes are on the crystal's structure and ground state.", "In its magnetic order, a distortion strains the crystal by up to 0.5% and shifts atoms by up to 0.04 Å, which is averaged out in the structure that is given."], "on_the_method": {"known_error": "We have no test on magnets or on bands as narrow as its electrons' and holes', whose masses depend strongly on the functional and the U, and whose real carriers often hop as small polarons."}}, "run_times": {"this_property": ["r²SCAN+U single point with band energies, 5 runs (24 atoms, 128 k-points, spin-polarised): from 26 s (bands at 14 k-points) to 72 s (bands at 320 k-points) on 16 vCPUs (Intel Xeon), summing to 4.7 min.", "BoltzTraP2, band interpolation and Boltzmann transport (24 atoms, 6 bands, 357 irreducible k-points): 6 s on 4 vCPUs (AMD EPYC).", "Together these used 75 vCPU-minutes."]}}